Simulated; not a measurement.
{"series": "On LaCl₃(10-10), one La atom takes one NMe₂ after another", "what_changes": "their number", "about": "These values are gathered from the members' own records, and the series may have further members that aren't given here. A pair of members is compared in the methods that have both. The methods disagree on it if two put it in opposite orders, each by more than any stated margin, and it's otherwise too close to tell if one is within that margin. Signs are counted likewise. A percentage is null where the mean size is within the margin. Agreement between methods doesn't show that they're right.", "quantities": [{"quantity": "the energy to take up the last ligand from its acid, in eV", "methods_and_checks": ["A model of a step in thermal atomic layer etching. Materials and reagents are varied systematically, so this pair needn't be a known or workable etch. Each value is the energy of its equation's right side less the left, so a large positive one is a very unfavourable step. What isn't in square brackets is a gas. Each gas is the one written molecule, though some would condense or form dimers, as those of Al and Ga do strongly. Plane-wave PAW DFT, with no zero-point terms. Learned potentials proposed the structures, r²SCAN+rVV10 converged them, and any other method is a single point on those. RPBE has no dispersion term, so can put a state that dispersion binds, as it does a large adsorbed molecule, far too high. This sort missed our check against the temperatures at which chlorosilanes and TiCl₄ begin to etch fluoride powders, which tests only an order. Over 17 cases, the energy of an atom's whole removal from one flat face in r²SCAN+rVV10 put 28 of 38 like pairs (74%) in the measured order, where the mark was 75% and chance gives 50%. Those cases rest on seven slabs, and no other ligand or sort of surface was tested. With two or more ligands on the atom, one search alone can miss a far lower form. "], "members": [{"member": "1", "note": "[surface] + HNMe₂ → [La with 1 NMe₂] + HCl. NMe₂ is dimethylamide.", "r²SCAN+rVV10": 1.46, "HSE06-D3(BJ)": 1.51, "rev-vdW-DF2": 1.39, "RPBE": 1.78, "ωB97M-V": 1.47}, {"member": "2", "note": "[La with 1 NMe₂] + HNMe₂ → [La with 2 NMe₂] + HCl. NMe₂ is dimethylamide.", "r²SCAN+rVV10": 1.54, "HSE06-D3(BJ)": 1.58, "rev-vdW-DF2": 1.46, "RPBE": 1.87, "ωB97M-V": 1.55}, {"member": "3", "note": "[La with 2 NMe₂] + HNMe₂ → [La with 3 NMe₂] + HCl. With 3 NMe₂, a ligand is mainly bonded to a neighbouring La atom. NMe₂ is dimethylamide. By DFT, the surface with 3 NMe₂ on its La atom and 3 Cl fewer is metastable by about 0.4 eV.", "r²SCAN+rVV10": 1.96, "HSE06-D3(BJ)": 1.97, "rev-vdW-DF2": 1.84, "RPBE": 1.93, "ωB97M-V": 2.18}], "agreement": {"margin": 0.03, "all methods but RPBE": {"on_each_member's_sign": {"agree": 3, "disagree": 0}, "on_each_pair's_order": {"agree": 3, "disagree": 0}}, "all methods": {"on_each_member's_sign": {"agree": 3, "disagree": 0}, "on_each_pair's_order": {"agree": 3, "disagree": 0}}, "HSE06-D3(BJ) against r²SCAN+rVV10": {"on_each_member's_sign": {"agree": 3, "disagree": 0}, "on_each_pair's_order": {"agree": 3, "disagree": 0}, "mean_difference": 0.0333, "mean_absolute_difference_as_percent_of_the_mean_size": 2.0, "mean_absolute_difference_in_changes_between_members_as_percent_of_their_mean_size": 8.0}, "rev-vdW-DF2 against r²SCAN+rVV10": {"on_each_member's_sign": {"agree": 3, "disagree": 0}, "on_each_pair's_order": {"agree": 3, "disagree": 0}, "mean_difference": -0.09, "mean_absolute_difference_as_percent_of_the_mean_size": 5.4, "mean_absolute_difference_in_changes_between_members_as_percent_of_their_mean_size": 10.0}, "ωB97M-V against r²SCAN+rVV10": {"on_each_member's_sign": {"agree": 3, "disagree": 0}, "on_each_pair's_order": {"agree": 3, "disagree": 0}, "mean_difference": 0.08, "mean_absolute_difference_as_percent_of_the_mean_size": 4.8, "mean_absolute_difference_in_changes_between_members_as_percent_of_their_mean_size": 42.0}, "RPBE against r²SCAN+rVV10": {"on_each_member's_sign": {"agree": 3, "disagree": 0}, "on_each_pair's_order": {"agree": 3, "disagree": 0}, "mean_difference": 0.207, "mean_absolute_difference_as_percent_of_the_mean_size": 13.7, "mean_absolute_difference_in_changes_between_members_as_percent_of_their_mean_size": 72.0}}}, {"quantity": "the energy for the atom to leave with its ligands, in eV", "methods_and_checks": ["A model of a step in thermal atomic layer etching. Materials and reagents are varied systematically, so this pair needn't be a known or workable etch. Each value is the energy of its equation's right side less the left, so a large positive one is a very unfavourable step. What isn't in square brackets is a gas. Each gas is the one written molecule, though some would condense or form dimers, as those of Al and Ga do strongly. Plane-wave PAW DFT, with no zero-point terms. Learned potentials proposed the structures, r²SCAN+rVV10 converged them, and any other method is a single point on those. RPBE has no dispersion term, so can put a state that dispersion binds, as it does a large adsorbed molecule, far too high. This sort missed our check against the temperatures at which chlorosilanes and TiCl₄ begin to etch fluoride powders, which tests only an order. Over 17 cases, the energy of an atom's whole removal from one flat face in r²SCAN+rVV10 put 28 of 38 like pairs (74%) in the measured order, where the mark was 75% and chance gives 50%. Those cases rest on seven slabs, and no other ligand or sort of surface was tested. With two or more ligands on the atom, one search alone can miss a far lower form. "], "members": [{"member": "1", "note": "[La with 1 NMe₂] → [vacancy] + LaCl₂(NMe₂).", "r²SCAN+rVV10": 4.73, "HSE06-D3(BJ)": 4.84, "rev-vdW-DF2": 4.29, "RPBE": 1.69, "ωB97M-V": 5.25}, {"member": "2", "note": "[La with 2 NMe₂] → [vacancy] + LaCl(NMe₂)₂.", "r²SCAN+rVV10": 4.68, "HSE06-D3(BJ)": 4.74, "rev-vdW-DF2": 4.22, "RPBE": 1.3, "ωB97M-V": 5.22}, {"member": "3", "note": "[La with 3 NMe₂] → [vacancy] + La(NMe₂)₃. With 3 NMe₂, a ligand is mainly bonded to a neighbouring La atom. By DFT, the surface with 3 NMe₂ on its La atom and 3 Cl fewer is metastable by about 0.4 eV.", "r²SCAN+rVV10": 4.38, "HSE06-D3(BJ)": 4.44, "rev-vdW-DF2": 3.93, "RPBE": 1.08, "ωB97M-V": 4.74}], "agreement": {"margin": 0.03, "all methods but RPBE": {"on_each_member's_sign": {"agree": 3, "disagree": 0}, "on_each_pair's_order": {"agree": 2, "disagree": 0, "too_close_to_tell": 1}}, "all methods": {"on_each_member's_sign": {"agree": 3, "disagree": 0}, "on_each_pair's_order": {"agree": 2, "disagree": 0, "too_close_to_tell": 1}}, "HSE06-D3(BJ) against r²SCAN+rVV10": {"on_each_member's_sign": {"agree": 3, "disagree": 0}, "on_each_pair's_order": {"agree": 3, "disagree": 0}, "mean_difference": 0.0767, "mean_absolute_difference_as_percent_of_the_mean_size": 1.7, "mean_absolute_difference_in_changes_between_members_as_percent_of_their_mean_size": 14.3}, "rev-vdW-DF2 against r²SCAN+rVV10": {"on_each_member's_sign": {"agree": 3, "disagree": 0}, "on_each_pair's_order": {"agree": 3, "disagree": 0}, "mean_difference": -0.45, "mean_absolute_difference_as_percent_of_the_mean_size": 9.8, "mean_absolute_difference_in_changes_between_members_as_percent_of_their_mean_size": 5.7}, "ωB97M-V against r²SCAN+rVV10": {"on_each_member's_sign": {"agree": 3, "disagree": 0}, "on_each_pair's_order": {"agree": 2, "disagree": 0, "too_close_to_tell": 1}, "mean_difference": 0.473, "mean_absolute_difference_as_percent_of_the_mean_size": 10.3, "mean_absolute_difference_in_changes_between_members_as_percent_of_their_mean_size": 51.4}, "RPBE against r²SCAN+rVV10": {"on_each_member's_sign": {"agree": 3, "disagree": 0}, "on_each_pair's_order": {"agree": 3, "disagree": 0}, "mean_difference": -3.24, "mean_absolute_difference_as_percent_of_the_mean_size": 70.5, "mean_absolute_difference_in_changes_between_members_as_percent_of_their_mean_size": 97.1}}}, {"quantity": "the energy of the whole removal from this site, in eV", "methods_and_checks": ["A model of a step in thermal atomic layer etching. Materials and reagents are varied systematically, so this pair needn't be a known or workable etch. Each value is the energy of its equation's right side less the left, so a large positive one is a very unfavourable step. What isn't in square brackets is a gas. Each gas is the one written molecule, though some would condense or form dimers, as those of Al and Ga do strongly. Plane-wave PAW DFT, with no zero-point terms. Learned potentials proposed the structures, r²SCAN+rVV10 converged them, and any other method is a single point on those. RPBE has no dispersion term, so can put a state that dispersion binds, as it does a large adsorbed molecule, far too high. This sort missed our check against the temperatures at which chlorosilanes and TiCl₄ begin to etch fluoride powders, which tests only an order. Over 17 cases, the energy of an atom's whole removal from one flat face in r²SCAN+rVV10 put 28 of 38 like pairs (74%) in the measured order, where the mark was 75% and chance gives 50%. Those cases rest on seven slabs, and no other ligand or sort of surface was tested. With two or more ligands on the atom, one search alone can miss a far lower form. "], "members": [{"member": "1", "note": "[surface] + HNMe₂ → [vacancy] + LaCl₂(NMe₂) + HCl.", "r²SCAN+rVV10": 6.19, "HSE06-D3(BJ)": 6.35, "rev-vdW-DF2": 5.68, "RPBE": 3.47, "ωB97M-V": 6.72}, {"member": "2", "note": "[surface] + 2 HNMe₂ → [vacancy] + LaCl(NMe₂)₂ + 2 HCl.", "r²SCAN+rVV10": 7.68, "HSE06-D3(BJ)": 7.83, "rev-vdW-DF2": 7.07, "RPBE": 4.95, "ωB97M-V": 8.24}, {"member": "3", "note": "[surface] + 3 HNMe₂ → [vacancy] + La(NMe₂)₃ + 3 HCl.", "r²SCAN+rVV10": 9.35, "HSE06-D3(BJ)": 9.5, "rev-vdW-DF2": 8.62, "RPBE": 6.66, "ωB97M-V": 9.94}], "agreement": {"margin": 0.03, "all methods but RPBE": {"on_each_member's_sign": {"agree": 3, "disagree": 0}, "on_each_pair's_order": {"agree": 3, "disagree": 0}}, "all methods": {"on_each_member's_sign": {"agree": 3, "disagree": 0}, "on_each_pair's_order": {"agree": 3, "disagree": 0}}, "HSE06-D3(BJ) against r²SCAN+rVV10": {"on_each_member's_sign": {"agree": 3, "disagree": 0}, "on_each_pair's_order": {"agree": 3, "disagree": 0}, "mean_difference": 0.153, "mean_absolute_difference_as_percent_of_the_mean_size": 2.0, "mean_absolute_difference_in_changes_between_members_as_percent_of_their_mean_size": 0.3}, "rev-vdW-DF2 against r²SCAN+rVV10": {"on_each_member's_sign": {"agree": 3, "disagree": 0}, "on_each_pair's_order": {"agree": 3, "disagree": 0}, "mean_difference": -0.617, "mean_absolute_difference_as_percent_of_the_mean_size": 8.0, "mean_absolute_difference_in_changes_between_members_as_percent_of_their_mean_size": 7.0}, "ωB97M-V against r²SCAN+rVV10": {"on_each_member's_sign": {"agree": 3, "disagree": 0}, "on_each_pair's_order": {"agree": 3, "disagree": 0}, "mean_difference": 0.56, "mean_absolute_difference_as_percent_of_the_mean_size": 7.2, "mean_absolute_difference_in_changes_between_members_as_percent_of_their_mean_size": 1.9}, "RPBE against r²SCAN+rVV10": {"on_each_member's_sign": {"agree": 3, "disagree": 0}, "on_each_pair's_order": {"agree": 3, "disagree": 0}, "mean_difference": -2.71, "mean_absolute_difference_as_percent_of_the_mean_size": 35.1, "mean_absolute_difference_in_changes_between_members_as_percent_of_their_mean_size": 1.3}}}, {"quantity": "the energy of the whole removal from the bulk crystal, in eV", "methods_and_checks": ["A model of a step in thermal atomic layer etching. Materials and reagents are varied systematically, so this pair needn't be a known or workable etch. Each value is the energy of its equation's right side less the left, so a large positive one is a very unfavourable step. What isn't in square brackets is a gas. Each gas is the one written molecule, though some would condense or form dimers, as those of Al and Ga do strongly. Plane-wave PAW DFT, with no zero-point terms. Learned potentials proposed the structures, r²SCAN+rVV10 converged them, and any other method is a single point on those. RPBE has no dispersion term, so can put a state that dispersion binds, as it does a large adsorbed molecule, far too high. This sort missed our check against the temperatures at which chlorosilanes and TiCl₄ begin to etch fluoride powders, which tests only an order. Over 17 cases, the energy of an atom's whole removal from one flat face in r²SCAN+rVV10 put 28 of 38 like pairs (74%) in the measured order, where the mark was 75% and chance gives 50%. Those cases rest on seven slabs, and no other ligand or sort of surface was tested. With two or more ligands on the atom, one search alone can miss a far lower form. "], "members": [{"member": "1", "note": "[La's share of the crystal] + HNMe₂ → LaCl₂(NMe₂) + HCl.", "r²SCAN+rVV10": 4.75, "HSE06-D3(BJ)": 4.9, "rev-vdW-DF2": 4.35, "RPBE": 2.76, "ωB97M-V": 5.07}, {"member": "2", "note": "[La's share of the crystal] + 2 HNMe₂ → LaCl(NMe₂)₂ + 2 HCl.", "r²SCAN+rVV10": 6.25, "HSE06-D3(BJ)": 6.38, "rev-vdW-DF2": 5.74, "RPBE": 4.24, "ωB97M-V": 6.6}, {"member": "3", "note": "[La's share of the crystal] + 3 HNMe₂ → La(NMe₂)₃ + 3 HCl.", "r²SCAN+rVV10": 7.91, "HSE06-D3(BJ)": 8.05, "rev-vdW-DF2": 7.3, "RPBE": 5.95, "ωB97M-V": 8.3}], "agreement": {"margin": 0.03, "all methods but RPBE": {"on_each_member's_sign": {"agree": 3, "disagree": 0}, "on_each_pair's_order": {"agree": 3, "disagree": 0}}, "all methods": {"on_each_member's_sign": {"agree": 3, "disagree": 0}, "on_each_pair's_order": {"agree": 3, "disagree": 0}}, "HSE06-D3(BJ) against r²SCAN+rVV10": {"on_each_member's_sign": {"agree": 3, "disagree": 0}, "on_each_pair's_order": {"agree": 3, "disagree": 0}, "mean_difference": 0.14, "mean_absolute_difference_as_percent_of_the_mean_size": 2.2, "mean_absolute_difference_in_changes_between_members_as_percent_of_their_mean_size": 0.6}, "rev-vdW-DF2 against r²SCAN+rVV10": {"on_each_member's_sign": {"agree": 3, "disagree": 0}, "on_each_pair's_order": {"agree": 3, "disagree": 0}, "mean_difference": -0.507, "mean_absolute_difference_as_percent_of_the_mean_size": 8.0, "mean_absolute_difference_in_changes_between_members_as_percent_of_their_mean_size": 6.6}, "ωB97M-V against r²SCAN+rVV10": {"on_each_member's_sign": {"agree": 3, "disagree": 0}, "on_each_pair's_order": {"agree": 3, "disagree": 0}, "mean_difference": 0.353, "mean_absolute_difference_as_percent_of_the_mean_size": 5.6, "mean_absolute_difference_in_changes_between_members_as_percent_of_their_mean_size": 2.2}, "RPBE against r²SCAN+rVV10": {"on_each_member's_sign": {"agree": 3, "disagree": 0}, "on_each_pair's_order": {"agree": 3, "disagree": 0}, "mean_difference": -1.99, "mean_absolute_difference_as_percent_of_the_mean_size": 31.5, "mean_absolute_difference_in_changes_between_members_as_percent_of_their_mean_size": 1.6}}}]}